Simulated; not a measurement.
{"formula": "CoIn", "space_group": "P6/mmm", "property": "optical response and colour of a metal", "method": {"name": "r²SCAN", "program": "dft", "known_error": "In our tests on 21 metals, its reflectance near 633 nm missed the measured one by 4 percentage points in the median, but by 19 to 28 in copper, TiN and AuAl₂, and in an earlier test by 38 in VN."}, "notes": ["The spectrum is that of independent particles, without local fields or spin–orbit coupling. The free electrons' damping isn't calculated, but taken as 0.1 eV. The transitions between bands are smeared by 0.1 eV, and their lifetimes, which would smooth peaks and dips, are left out.", "A reflectance is a flat surface's at normal incidence, and the colour is that of its mirror reflection in daylight. They and ε are means over polarisations. The film is free-standing and has that mean ε, and the sunlight is AM1.5G. The sphere is far smaller than the wavelength, and a value for a range is a mean over photon energy.", "These are the figures of the magnetic order that is given, and can change much with that order. The plasma energy and colour can be far off if the moments are false.", "The lowest plasmon is taken as the first energy at which ε₁ rises through zero with an ε₂ under 2, or under 5 if that zero is sharp. The strongest peak of energy loss can lie far higher. Over 8 eV ε₁ often grazes zero, so the plasmon can be many eV wide, and another zero could have counted. Its energy hasn't been tested against measurement.", "The remaining notes are on the crystal's structure and ground state.", "r²SCAN puts the magnetic metals Cr, Fe and Co too low in energy beside many of their compounds, so one that has been made can seem unstable, most of all where that element is among its competing phases.", "r²SCAN can give a metal moments that are too large, or that the real one lacks, and can choose the wrong order."], "structure": {"cell": {"a": 5.207, "c": 4.535}, "sites": [["Co", "3f", 0.5, 0, 0], ["In", "1a", 0, 0, 0], ["In", "2d", "1/3", "2/3", 0.5]], "relaxed_in": "r²SCAN", "starting_structure": "a calculated one from the Alexandria database"}, "values": {"unscreened_plasma_energy_of_free_electrons_eV": 4.57, "least_unscreened_plasma_energy_over_polarisations_eV": 3.68, "polarisation_of_plasmon_and_onset": "along c", "lowest_plasmon_eV": 12.17, "interband_onset_eV": null, "reflectance_percent": {"450 nm": 52, "550 nm": 56, "633 nm": 55, "650 nm": 55}, "permittivity_at_633_nm": {"ε1": -1.5, "ε2": 18}, "interband_ε2": {"0.5 eV": 32, "0.75 eV": 22, "1 eV": 28, "1.25 eV": 33, "1.5 eV": 28, "2 eV": 18, "3 eV": 9.4, "5 eV": 9.9}, "plasmonic_quality_−ε1/ε2_at_633_nm": 0.09, "colour_CIELAB": {"L*": 79, "a*": -3, "b*": 3, "C*": 4}, "sunlight_absorbed_by_an_opaque_piece_percent": 41, "daylight_through_a_10_nm_film_percent": 25, "width_of_hyperbolic_range_eV": 0.0, "absorption_of_a_small_sphere_in_water_um2_per_um3": {"400 to 700 nm": 20, "700 to 1350 nm": 4.8}, "mean_interband_ε2_from_800_to_2500_nm": 28}, "ground_state": {"method": "r²SCAN", "program": "dft", "energy_above_hull_meV_per_atom": 25, "magnetic_order": "ferromagnetic"}, "notes_on_the_results": {"notes": ["The free electrons' plasma energy is 4.57 eV (3.7 across c and 6.0 along c). The plasmon is given for light polarised along c, where the crystal conducts best. That polarisation's ε₁ first rises through zero at 3.71 eV, but with an ε₂ of 6.2 that is too damped to count as a plasmon. The lowest zero that is sharp, or has little loss, is the plasmon at 12.17 eV.", "Up to 8 eV, the mean ε₂ of the transitions between bands has local peaks of 35 at 1.3 eV and 13 at 4.6 eV. For light polarised along c, the ε₂ of the transitions between bands is already over 1 at 0.3 eV, the lowest energy that is looked at, so no onset is given. A clear window, in which it stays under 1 just above the plasmon, is looked for only where the plasmon lies under 5 eV.", "At 633 nm, by axis, ε is 0.53 + 20i across c and −5.7 + 14i along c. Depending on the polarisation, it reflects 53% across c and 57% along c, a contrast of 4 points.", "Between 0.5 and 5 eV, a small sphere of it in water absorbs with its most prominent peak at 3.60 eV, where its cross-section for each volume is 40 μm² per μm³ and ε is −0.85 + 6.4i for the polarisation that absorbs most. By 5 eV that cross-section has risen further, to 54. The sphere's plasmon needs ε₁ near −3.5 and a small ε₂.", "From 0.72 eV to 1.40 eV, ε₁ is negative for one polarisation and positive for another, and that is the widest of several such stretches. But to count as hyperbolic it has to be larger in size than ε₂ in both, and no such range is 0.05 eV wide. Within that stretch it comes nearest at 0.96 eV, where ε is 14 + 29i across c and −20 + 30i along c."]}, "run_times": {"this_property": ["r²SCAN single point with independent-particle optics (6 atoms, 1,200 k-points, 96 bands, k·p interpolation between the k-points, spin-polarised): 1.7 min on 4 vCPUs (AMD EPYC)."]}}